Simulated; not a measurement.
{"fragment": "OOH", "formula": "HO2", "covered_by": "CO*, 8 in the cell, or 7.8 a nm²", "face": "Ir(111)", "about": "Part of a network of reactions for the thermal atomic layer deposition of Ir on itself. The slab was cut from the crystal at rev-vdW-DF2's lattice (a = 3.859 Å), and is 11.1 Å thick, with its lowest 67% of atoms held. In rev-vdW-DF2's tests of this slab with Cl, CO and an adatom, a finer k-mesh than the energies' moved an energy of adsorption by up to 0.02 eV (1.0%), a wider cell (where the site was the same) by 0.05 eV (2.3%), and more held layers by 0.06 eV (2.9%), where the percentages are of those energies' mean size.", "method": "Plane-wave PAW DFT in our DFT code. rev-vdW-DF2 made the structures and vibrations, from starts that learned potentials proposed, and r²SCAN+rVV10, optB88-vdW and RPBE are single points on those structures. optB88-vdW is close kin to rev-vdW-DF2, so their agreement shows little. RPBE has no dispersion, so it binds large fragments too weakly, to the slab and to each other. A star marks what is adsorbed. Energies are electronic, with no zero-point energy unless they say so. PET-MAD ran with D3 dispersion. The slab is Ir96, with its lowest 64 atoms held, in a cell of 1.03 nm² by 27.5 Å, with a dipole correction. Its k-mesh is 2×2 shifted for structures and 3×3 shifted for energies, which are extrapolated from a Gaussian smearing of 0.2 eV. Each energy had a search for lower electronic states. rev-vdW-DF2's also tested for a magnet, and the other methods have spin only where it found one. In a bond or a structure the slab's atoms are marked (s) and the layer's (l), and z is from the slab's highest atom under the layer alone. Atoms count as bonded within 1.22 times the sum of their covalent radii plus 0.1 Å, and hollows of different stacking aren't told apart. Wavenumbers are with the slab held still, so by the reduced mass the stretch of a bond to one of its atoms is too low, by up to about half where that atom is much the lighter. The layer is held still too, so the stretch of a heavy atom's bond to one of its light atoms can be several times too low. The layer's copies are spectators, and whatever the equation names is added to them. Every structure has that same count, which stay whole on the slab but are arranged anew, and its energy is taken against the layer alone, as its own search arranged it, which needn't be the lowest way. What is added can squeeze the spectators into the rest of a small cell, which can cost more than on a wide face at this coverage. Only a metal atom that is added, bare or in a complex, may bond to spectators, and not if one of its ligands is their like. Any other bond to one counts as another species, and so as another step. Whether such a layer would form, or last at a process's temperature, isn't tested here.", "the_layer_alone_in_rev-vdW-DF2": {"copies_by_their_bonds": {"C to 1 Ir": 8}}, "known_errors": ["Against 9 binding energies of H, O and small molecules on Ru, Rh and Ir, derived from measurements, the mean absolute error was 0.33 eV (29% of the mean size) in rev-vdW-DF2, 0.49 (43%) in r²SCAN+rVV10, 0.33 (29%) in optB88-vdW and 0.29 (25%) in RPBE. In rev-vdW-DF2, all of them were too strong. RPBE's error is mostly that of NH₃ and two alkanes, which it binds too weakly or not at all. In rev-vdW-DF2, 7 differences between them of over 0.2 eV (0.61 on average) were 25% off, and 100% had the right sign. So rev-vdW-DF2 missed our pass mark (0.2 eV and 25%, with differences under 50% off and 85% right in sign). Trends between faces are barely tested. No measured case had a halogen, a precursor or a large ligand, or was on Mo or a compound.", "That check is of clean faces. Among spectators only two values were checked, water's binding among O on Ru and CO's barrier to burning among O on Rh (with 0.44 of a layer, against the measured 0.5), and the mean absolute error was 0.18 eV (20% of the mean size) in rev-vdW-DF2, 0.33 (37%) in r²SCAN+rVV10, 0.18 (21%) in optB88-vdW and 0.27 (30%) in RPBE. These are too few for a pass.", "A lower arrangement may exist. A fragment that is no step's reactant has seldom had such a start.", "Of 161 random states and tops on covered faces, a search twice as long from another seed found one lower by over 0.1 eV for 29 (18%), by 1.12 eV at most, and only a higher one for 25. It found one for 1 of the 2 that had none.", "In 14 random cases with no spin in the narrower cells, VASP's r²SCAN+rVV10 gave the saddles' heights over their two ends within 0.008 eV of this program's on average (1.0% of their mean size), and 0.04 eV at worst."], "search": "The learned potential PET-MAD relaxed 72 starts, and then 32 changes to the lowest. Some were set aside, as it broke up (3 starts). Another learned potential relaxed the lowest again. DFT relaxed 5 of the proposed structures.", "reaction": "2 H2O(g) → OOH* + 1.5 H2(g)", "its_energy_eV": {"covered": {"rev-vdW-DF2": 3.55, "r²SCAN+rVV10": 3.6, "optB88-vdW": 3.44, "RPBE": 4.5, "range": "1.06 eV, 28% of their mean size (0.16 eV without RPBE)", "signs": "agree"}, "clean": {"rev-vdW-DF2": 3.24, "r²SCAN+rVV10": 3.35, "optB88-vdW": 3.14, "RPBE": 3.8}}, "rise_from_the_clean_face_eV": {"rev-vdW-DF2": 0.31, "r²SCAN+rVV10": 0.25, "optB88-vdW": 0.3, "RPBE": 0.71, "range": "0.46 eV, 117% of their mean size (0.06 eV without RPBE)", "signs": "agree"}, "in_rev-vdW-DF2": {"bonded": "O to 2 Ir", "bonded_on_the_clean_face": "O to 1 Ir", "bonds_to_the_slab_Å": {"O1–Ir(s)": [2.15, 2.16]}, "own_bonds_Å": {"O1–O2": 1.51, "O2–H3": 0.98}, "bader_charge_e": -0.46, "bader_charges_e": {"O1": -0.46, "O2": -0.57, "H3": 0.56}, "work_function_eV": {"the_layer_alone": 6.23, "with_it": 5.98}, "wavenumbers_cm-1": "79 126 221 238 293 379 585 1228 3562", "to_the_nearest_spectators_Å": ["O2–C(l) 2.97", "O2–C(l) 3.08", "H3–O(l) 3.14"], "structure_Å": "O1 0.00 0.00 1.48; O2 1.03 -0.54 2.43; H3 0.45 -0.87 3.14; Ir(s) -0.45 -1.25 -0.22; Ir(s) 0.87 1.02 -0.22; C(l) 3.57 0.89 1.83; C(l) 1.32 -3.54 1.80; O(l) -1.87 -2.98 2.93"}, "doubts": ["Some of these results are doubtful; see the notes after them."], "notes_on_the_results": {"doubts": ["In rev-vdW-DF2 4 of 5 starts of OOH* didn't stay as they were. The lowest of those became OH* + O*, 2.12 eV below the given state, which may be short-lived.", "In rev-vdW-DF2 4 of 6 starts of OOH* on the clean face didn't stay as they were. The lowest of those became OH* + O*, 2.50 eV below the given state, which may be short-lived."]}, "run_times": ["a search for a fragment's layers with the learned potential PET-MAD (136 atoms): 3,047 s on 16 vCPUs (AMD EPYC).", "anneals by molecular dynamics, and relaxations with a learned potential, and not DFT (112 atoms): 83 s on one shared H100.", "relaxations with a learned potential, and not DFT, 2 runs (112 to 115 atoms): 2 s each on one shared H100.", "rev-vdW-DF2 relaxation of a slab in our DFT code, 10 runs (112 to 115 atoms): 77 to 876 s each on 16 vCPUs (AMD EPYC, Intel Xeon).", "rev-vdW-DF2 single point on a slab in our DFT code, with a search for lower electronic states, 3 runs (112 to 115 atoms): 47 to 1,340 s each on 16 vCPUs (AMD EPYC, Intel Xeon).", "a search for a fragment's poses with the learned potential PET-MAD (99 atoms): 360 s on 16 vCPUs (AMD EPYC).", "a search for a fragment's poses among spectators with the learned potential PET-MAD (115 atoms): 411 s on 16 vCPUs (Intel Xeon).", "r²SCAN+rVV10 single point on a slab in our DFT code, with a search for lower electronic states, 2 runs (112 to 115 atoms): 250 to 358 s each on 16 vCPUs (AMD EPYC).", "optB88-vdW single point on a slab in our DFT code, with a search for lower electronic states, 2 runs (112 to 115 atoms): 72 to 124 s each on 16 vCPUs (AMD EPYC).", "RPBE single point on a slab in our DFT code, with a search for lower electronic states, 2 runs (112 to 115 atoms): 49 to 76 s each on 16 vCPUs (AMD EPYC).", "rev-vdW-DF2 force constants of an adsorbate by finite differences in our DFT code (115 atoms): 603 s on 16 vCPUs (Intel Xeon)."]}